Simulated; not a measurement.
{"series": "the step X• + H₂O → X–OH + H (X is the site's own atom), at the dangling bonds in a stack of SiO₂ on strained Si₀.₇₅Ge₀.₂₅(110)", "what_changes": "the site", "about": "These values are gathered from the members' own records, and the series may have further members that aren't given here. A pair of members is compared in the methods that have both. The methods disagree on it if two put it in opposite orders, each by more than any stated margin, and it's otherwise too close to tell if one is within that margin. Signs are counted likewise. A percentage is null where the mean size is within the margin. Agreement between methods doesn't show that they're right.", "quantities": [{"quantity": "the barrier from the start, in eV", "methods_and_checks": ["Plane-wave PAW DFT, with waves that fade out about a cutoff of 510 eV and end at 561, the one k-point (¼, ¼, ¼) and 0.01 eV of Gaussian smearing. A learned potential proposed each route, and r²SCAN and HSE06 each relaxed its ends and its elastic band, unless a member's note says otherwise. The other hybrids are single points on HSE06's path, and the other functionals on r²SCAN's. Each member has its own lowest route, so the partner atoms can differ, as well as what the series changes. A route has a start and an end. Each is this route's own local minimum, with the reactants or the products side by side, and their lowest form can lie well under it. A site alone was relaxed once from the clean stack's structure, with no search for lower forms. Against 10 measured activation energies of H₂'s reaction with dangling bonds and of the H's loss, with zero-point terms, HSE06 was 0.35 eV off on average (16% of their size). That missed our marks, but beat predicting no change between like cases. The others' mean misses were: HISS 0.36 eV (17%), r²SCAN 0.39 eV (18%). At the Si and Ge of a channel, its barriers counted from H₂ in the gas were on average 0.33 eV too low (21%), and its energies to free an H atom 0.48 eV too high (18%). Some of the measured barriers count from H₂ dissolved in the oxide, which could move that first error by 0.1 eV (6%) either way. Those are all in Si, SiGe, SiC or SiO₂, and no other material's, passivant's or step's energy was checked."], "members": [{"member": "a dangling bond on Si, backed by three O, at H127, 4.3 Å into the amorphous SiO₂ from interface 2, strained Si₀.₇₅Ge₀.₂₅(110) under SiO₂", "note": "In HSE06 and r²SCAN the program warned that an end may lie above its minimum, which would make the barrier from it too low. An H lies between its bonds at only one of HSE06's and r²SCAN's tops. So r²SCAN's zero-point terms may not suit the hybrids' barriers, and neither the hybrids' rates nor an isotope ratio is given.", "HSE06": 0.23, "HISS": 0.32, "LC-ωPBE": 0.42, "r²SCAN": 0.14, "r²SCAN+rVV10": 0.13, "RPBE": 0.04}, {"member": "a dangling bond on Si, backed by two O and one Si, at H123, 1.4 Å into the amorphous SiO₂ from interface 1, strained Si₀.₇₅Ge₀.₂₅(110) under SiO₂", "note": "In HSE06 and r²SCAN the H that is given off ends bonded to Si113, and not as a free atom. In HSE06 and r²SCAN the program warned that an end may lie above its minimum, which would make the barrier from it too low. In HSE06 the path passes a well of at least 0.40 eV, so it is more than one step, and only one of its tops was climbed. In HSE06 the path dips at least 0.34 eV under its start on that side of the top, so the barrier from that dip is higher. In r²SCAN the path passes a well of at least 0.34 eV, so it is more than one step, and only one of its tops was climbed. In r²SCAN the path dips at least 0.23 eV under its start on that side of the top, so the barrier from that dip is higher.", "HSE06": 0.48, "HISS": 0.59, "LC-ωPBE": 0.59, "r²SCAN": 0.4, "r²SCAN+rVV10": 0.4, "RPBE": 0.46}], "agreement": {"margin": 0.05, "all methods": {"on_each_member's_sign": {"agree": 1, "disagree": 0, "too_close_to_tell": 1}, "on_each_pair's_order": {"agree": 1, "disagree": 0}}, "HISS against HSE06": {"on_each_member's_sign": {"agree": 2, "disagree": 0}, "on_each_pair's_order": {"agree": 1, "disagree": 0}, "mean_difference": 0.1, "mean_absolute_difference_as_percent_of_the_mean_size": 28.2, "mean_absolute_difference_in_changes_between_members_as_percent_of_their_mean_size": 8.0}, "LC-ωPBE against HSE06": {"on_each_member's_sign": {"agree": 2, "disagree": 0}, "on_each_pair's_order": {"agree": 1, "disagree": 0}, "mean_difference": 0.15, "mean_absolute_difference_as_percent_of_the_mean_size": 42.3, "mean_absolute_difference_in_changes_between_members_as_percent_of_their_mean_size": 32.0}, "r²SCAN against HSE06": {"on_each_member's_sign": {"agree": 2, "disagree": 0}, "on_each_pair's_order": {"agree": 1, "disagree": 0}, "mean_difference": -0.085, "mean_absolute_difference_as_percent_of_the_mean_size": 23.9, "mean_absolute_difference_in_changes_between_members_as_percent_of_their_mean_size": 4.0}, "r²SCAN+rVV10 against HSE06": {"on_each_member's_sign": {"agree": 2, "disagree": 0}, "on_each_pair's_order": {"agree": 1, "disagree": 0}, "mean_difference": -0.09, "mean_absolute_difference_as_percent_of_the_mean_size": 25.4, "mean_absolute_difference_in_changes_between_members_as_percent_of_their_mean_size": 8.0}, "RPBE against HSE06": {"on_each_member's_sign": {"agree": 1, "disagree": 0, "too_close_to_tell": 1}, "on_each_pair's_order": {"agree": 1, "disagree": 0}, "mean_difference": -0.105, "mean_absolute_difference_as_percent_of_the_mean_size": 29.6, "mean_absolute_difference_in_changes_between_members_as_percent_of_their_mean_size": 68.0}}}, {"quantity": "the reverse barrier, in eV", "methods_and_checks": ["Plane-wave PAW DFT, with waves that fade out about a cutoff of 510 eV and end at 561, the one k-point (¼, ¼, ¼) and 0.01 eV of Gaussian smearing. A learned potential proposed each route, and r²SCAN and HSE06 each relaxed its ends and its elastic band, unless a member's note says otherwise. The other hybrids are single points on HSE06's path, and the other functionals on r²SCAN's. Each member has its own lowest route, so the partner atoms can differ, as well as what the series changes. A route has a start and an end. Each is this route's own local minimum, with the reactants or the products side by side, and their lowest form can lie well under it. A site alone was relaxed once from the clean stack's structure, with no search for lower forms. Against 10 measured activation energies of H₂'s reaction with dangling bonds and of the H's loss, with zero-point terms, HSE06 was 0.35 eV off on average (16% of their size). That missed our marks, but beat predicting no change between like cases. The others' mean misses were: HISS 0.36 eV (17%), r²SCAN 0.39 eV (18%). At the Si and Ge of a channel, its barriers counted from H₂ in the gas were on average 0.33 eV too low (21%), and its energies to free an H atom 0.48 eV too high (18%). Some of the measured barriers count from H₂ dissolved in the oxide, which could move that first error by 0.1 eV (6%) either way. Those are all in Si, SiGe, SiC or SiO₂, and no other material's, passivant's or step's energy was checked."], "members": [{"member": "a dangling bond on Si, backed by three O, at H127, 4.3 Å into the amorphous SiO₂ from interface 2, strained Si₀.₇₅Ge₀.₂₅(110) under SiO₂", "note": "In HSE06 and r²SCAN the program warned that an end may lie above its minimum, which would make the barrier from it too low. An H lies between its bonds at only one of HSE06's and r²SCAN's tops. So r²SCAN's zero-point terms may not suit the hybrids' barriers, and neither the hybrids' rates nor an isotope ratio is given.", "HSE06": 0.83, "HISS": 1.04, "LC-ωPBE": 1.11, "r²SCAN": 0.76, "r²SCAN+rVV10": 0.75, "RPBE": 0.47}, {"member": "a dangling bond on Si, backed by three Si (a centre of the Pb family), at H121, 0.9 Å into the Si₀.₇₅Ge₀.₂₅ from interface 1, strained Si₀.₇₅Ge₀.₂₅(110) under SiO₂", "note": "In HSE06 and r²SCAN the step between the relaxed ends differs from its name, as Si110–O232 is bonded at both ends. In HSE06 and r²SCAN the H that is given off ends bonded to Si109, and not as a free atom.", "HSE06": 0.75, "HISS": 0.96, "LC-ωPBE": 1.02, "r²SCAN": 0.77, "r²SCAN+rVV10": 0.75, "RPBE": 0.58}, {"member": "a dangling bond on Si, backed by three Si (a centre of the Pb family), at H124, 0.7 Å into the Si₀.₇₅Ge₀.₂₅ from interface 2, strained Si₀.₇₅Ge₀.₂₅(110) under SiO₂", "note": "In HSE06 and r²SCAN the step between the relaxed ends differs from its name, as Si8–O232 is bonded at both ends. In HSE06 and r²SCAN the H that is given off ends bonded to Si19, and not as a free atom. In r²SCAN another route's end, with the products placed otherwise, lies 0.10 eV under this one's, so the barrier from there is that much higher.", "HSE06": 0.6, "HISS": 0.67, "LC-ωPBE": 0.61, "r²SCAN": 0.63, "r²SCAN+rVV10": 0.61, "RPBE": 0.54}, {"member": "a dangling bond on Si, backed by two O and one Si, at H123, 1.4 Å into the amorphous SiO₂ from interface 1, strained Si₀.₇₅Ge₀.₂₅(110) under SiO₂", "note": "In HSE06 and r²SCAN the H that is given off ends bonded to Si113, and not as a free atom. In HSE06 and r²SCAN the program warned that an end may lie above its minimum, which would make the barrier from it too low. In HSE06 the path passes a well of at least 0.40 eV, so it is more than one step, and only one of its tops was climbed. In HSE06 the path dips at least 0.34 eV under its start on that side of the top, so the barrier from that dip is higher. In r²SCAN the path passes a well of at least 0.34 eV, so it is more than one step, and only one of its tops was climbed. In r²SCAN the path dips at least 0.23 eV under its start on that side of the top, so the barrier from that dip is higher.", "HSE06": 1.06, "HISS": 1.17, "LC-ωPBE": 1.13, "r²SCAN": 1.07, "r²SCAN+rVV10": 1.06, "RPBE": 0.99}, {"member": "a dangling bond on Si, backed by two Si and one Ge, at H125, 0.8 Å into the Si₀.₇₅Ge₀.₂₅ from interface 2, strained Si₀.₇₅Ge₀.₂₅(110) under SiO₂", "note": "In HSE06 and r²SCAN the step between the relaxed ends differs from its name, as Si2–O232 is bonded at both ends. In HSE06 and r²SCAN the H that is given off ends bonded to Si7, and not as a free atom. In HSE06 the program warned that an end may lie above its minimum, which would make the barrier from it too low.", "HSE06": 0.42, "HISS": 0.53, "LC-ωPBE": 0.46, "r²SCAN": 0.45, "r²SCAN+rVV10": 0.44, "RPBE": 0.33}], "agreement": {"margin": 0.05, "all methods": {"on_each_member's_sign": {"agree": 5, "disagree": 0}, "on_each_pair's_order": {"agree": 6, "disagree": 2, "too_close_to_tell": 2}}, "HISS against HSE06": {"on_each_member's_sign": {"agree": 5, "disagree": 0}, "on_each_pair's_order": {"agree": 10, "disagree": 0}, "mean_difference": 0.142, "mean_absolute_difference_as_percent_of_the_mean_size": 19.4, "mean_absolute_difference_in_changes_between_members_as_percent_of_their_mean_size": 25.2}, "LC-ωPBE against HSE06": {"on_each_member's_sign": {"agree": 5, "disagree": 0}, "on_each_pair's_order": {"agree": 9, "disagree": 0, "too_close_to_tell": 1}, "mean_difference": 0.134, "mean_absolute_difference_as_percent_of_the_mean_size": 18.3, "mean_absolute_difference_in_changes_between_members_as_percent_of_their_mean_size": 51.0}, "r²SCAN against HSE06": {"on_each_member's_sign": {"agree": 5, "disagree": 0}, "on_each_pair's_order": {"agree": 9, "disagree": 0, "too_close_to_tell": 1}, "mean_difference": 0.004, "mean_absolute_difference_as_percent_of_the_mean_size": 4.4, "mean_absolute_difference_in_changes_between_members_as_percent_of_their_mean_size": 14.6}, "r²SCAN+rVV10 against HSE06": {"on_each_member's_sign": {"agree": 5, "disagree": 0}, "on_each_pair's_order": {"agree": 9, "disagree": 0, "too_close_to_tell": 1}, "mean_difference": -0.01, "mean_absolute_difference_as_percent_of_the_mean_size": 3.0, "mean_absolute_difference_in_changes_between_members_as_percent_of_their_mean_size": 13.9}, "RPBE against HSE06": {"on_each_member's_sign": {"agree": 5, "disagree": 0}, "on_each_pair's_order": {"agree": 7, "disagree": 2, "too_close_to_tell": 1}, "mean_difference": -0.15, "mean_absolute_difference_as_percent_of_the_mean_size": 20.5, "mean_absolute_difference_in_changes_between_members_as_percent_of_their_mean_size": 46.4}}}, {"quantity": "the reaction energy, in eV", "methods_and_checks": ["Plane-wave PAW DFT, with waves that fade out about a cutoff of 510 eV and end at 561, the one k-point (¼, ¼, ¼) and 0.01 eV of Gaussian smearing. A learned potential proposed each route, and r²SCAN and HSE06 each relaxed its ends and its elastic band, unless a member's note says otherwise. The other hybrids are single points on HSE06's path, and the other functionals on r²SCAN's. Each member has its own lowest route, so the partner atoms can differ, as well as what the series changes. A route has a start and an end. Each is this route's own local minimum, with the reactants or the products side by side, and their lowest form can lie well under it. A site alone was relaxed once from the clean stack's structure, with no search for lower forms. Against 10 measured activation energies of H₂'s reaction with dangling bonds and of the H's loss, with zero-point terms, HSE06 was 0.35 eV off on average (16% of their size). That missed our marks, but beat predicting no change between like cases. The others' mean misses were: HISS 0.36 eV (17%), r²SCAN 0.39 eV (18%). At the Si and Ge of a channel, its barriers counted from H₂ in the gas were on average 0.33 eV too low (21%), and its energies to free an H atom 0.48 eV too high (18%). Some of the measured barriers count from H₂ dissolved in the oxide, which could move that first error by 0.1 eV (6%) either way. Those are all in Si, SiGe, SiC or SiO₂, and no other material's, passivant's or step's energy was checked."], "members": [{"member": "a dangling bond on Si, backed by three O, at H127, 4.3 Å into the amorphous SiO₂ from interface 2, strained Si₀.₇₅Ge₀.₂₅(110) under SiO₂", "note": "In HSE06 and r²SCAN the program warned that an end may lie above its minimum, which would make the barrier from it too low. An H lies between its bonds at only one of HSE06's and r²SCAN's tops. So r²SCAN's zero-point terms may not suit the hybrids' barriers, and neither the hybrids' rates nor an isotope ratio is given.", "HSE06": -0.6, "HISS": -0.73, "LC-ωPBE": -0.69, "r²SCAN": -0.62, "r²SCAN+rVV10": -0.62, "RPBE": -0.43}, {"member": "a dangling bond on Si, backed by two O and one Si, at H123, 1.4 Å into the amorphous SiO₂ from interface 1, strained Si₀.₇₅Ge₀.₂₅(110) under SiO₂", "note": "In HSE06 and r²SCAN the H that is given off ends bonded to Si113, and not as a free atom. In HSE06 and r²SCAN the program warned that an end may lie above its minimum, which would make the barrier from it too low. In HSE06 the path passes a well of at least 0.40 eV, so it is more than one step, and only one of its tops was climbed. In HSE06 the path dips at least 0.34 eV under its start on that side of the top, so the barrier from that dip is higher. In r²SCAN the path passes a well of at least 0.34 eV, so it is more than one step, and only one of its tops was climbed. In r²SCAN the path dips at least 0.23 eV under its start on that side of the top, so the barrier from that dip is higher.", "HSE06": -0.58, "HISS": -0.58, "LC-ωPBE": -0.54, "r²SCAN": -0.67, "r²SCAN+rVV10": -0.65, "RPBE": -0.53}], "agreement": {"margin": 0.05, "all methods": {"on_each_member's_sign": {"agree": 2, "disagree": 0}, "on_each_pair's_order": {"agree": 0, "disagree": 1}}, "HISS against HSE06": {"on_each_member's_sign": {"agree": 2, "disagree": 0}, "on_each_pair's_order": {"agree": 0, "disagree": 0, "too_close_to_tell": 1}, "mean_difference": -0.065, "mean_absolute_difference_as_percent_of_the_mean_size": 11.0, "mean_absolute_difference_in_changes_between_members_as_percent_of_their_mean_size": null}, "LC-ωPBE against HSE06": {"on_each_member's_sign": {"agree": 2, "disagree": 0}, "on_each_pair's_order": {"agree": 0, "disagree": 0, "too_close_to_tell": 1}, "mean_difference": -0.025, "mean_absolute_difference_as_percent_of_the_mean_size": 11.0, "mean_absolute_difference_in_changes_between_members_as_percent_of_their_mean_size": null}, "r²SCAN against HSE06": {"on_each_member's_sign": {"agree": 2, "disagree": 0}, "on_each_pair's_order": {"agree": 0, "disagree": 0, "too_close_to_tell": 1}, "mean_difference": -0.055, "mean_absolute_difference_as_percent_of_the_mean_size": 9.3, "mean_absolute_difference_in_changes_between_members_as_percent_of_their_mean_size": null}, "r²SCAN+rVV10 against HSE06": {"on_each_member's_sign": {"agree": 2, "disagree": 0}, "on_each_pair's_order": {"agree": 0, "disagree": 0, "too_close_to_tell": 1}, "mean_difference": -0.045, "mean_absolute_difference_as_percent_of_the_mean_size": 7.6, "mean_absolute_difference_in_changes_between_members_as_percent_of_their_mean_size": null}, "RPBE against HSE06": {"on_each_member's_sign": {"agree": 2, "disagree": 0}, "on_each_pair's_order": {"agree": 0, "disagree": 0, "too_close_to_tell": 1}, "mean_difference": 0.11, "mean_absolute_difference_as_percent_of_the_mean_size": 18.6, "mean_absolute_difference_in_changes_between_members_as_percent_of_their_mean_size": null}}}, {"quantity": "the top's height over the separated reactants, with the site neutral, any molecule in the gas and any carrier at the band edge of Si₀.₇₅Ge₀.₂₅, in eV", "methods_and_checks": ["Plane-wave PAW DFT, with waves that fade out about a cutoff of 510 eV and end at 561, the one k-point (¼, ¼, ¼) and 0.01 eV of Gaussian smearing. A learned potential proposed each route, and r²SCAN and HSE06 each relaxed its ends and its elastic band, unless a member's note says otherwise. The other hybrids are single points on HSE06's path, and the other functionals on r²SCAN's. Each member has its own lowest route, so the partner atoms can differ, as well as what the series changes. A route has a start and an end. Each is this route's own local minimum, with the reactants or the products side by side, and their lowest form can lie well under it. A site alone was relaxed once from the clean stack's structure, with no search for lower forms. Against 10 measured activation energies of H₂'s reaction with dangling bonds and of the H's loss, with zero-point terms, HSE06 was 0.35 eV off on average (16% of their size). That missed our marks, but beat predicting no change between like cases. The others' mean misses were: HISS 0.36 eV (17%), r²SCAN 0.39 eV (18%). At the Si and Ge of a channel, its barriers counted from H₂ in the gas were on average 0.33 eV too low (21%), and its energies to free an H atom 0.48 eV too high (18%). Some of the measured barriers count from H₂ dissolved in the oxide, which could move that first error by 0.1 eV (6%) either way. Those are all in Si, SiGe, SiC or SiO₂, and no other material's, passivant's or step's energy was checked."], "members": [{"member": "a dangling bond on Si, backed by three O, at H127, 4.3 Å into the amorphous SiO₂ from interface 2, strained Si₀.₇₅Ge₀.₂₅(110) under SiO₂", "note": "In HSE06 and r²SCAN the program warned that an end may lie above its minimum, which would make the barrier from it too low. An H lies between its bonds at only one of HSE06's and r²SCAN's tops. So r²SCAN's zero-point terms may not suit the hybrids' barriers, and neither the hybrids' rates nor an isotope ratio is given.", "HSE06": 0.33, "HISS": 0.36, "LC-ωPBE": 0.51, "r²SCAN": 0.02, "r²SCAN+rVV10": -0.2, "RPBE": 0.62}, {"member": "a dangling bond on Si, backed by three Si (a centre of the Pb family), at H121, 0.9 Å into the Si₀.₇₅Ge₀.₂₅ from interface 1, strained Si₀.₇₅Ge₀.₂₅(110) under SiO₂", "note": "In HSE06 and r²SCAN the step between the relaxed ends differs from its name, as Si110–O232 is bonded at both ends. In HSE06 and r²SCAN the H that is given off ends bonded to Si109, and not as a free atom.", "HSE06": 0.91, "HISS": 1.06, "LC-ωPBE": 1.11, "r²SCAN": 0.63, "r²SCAN+rVV10": 0.43, "RPBE": 1.13}, {"member": "a dangling bond on Si, backed by three Si (a centre of the Pb family), at H124, 0.7 Å into the Si₀.₇₅Ge₀.₂₅ from interface 2, strained Si₀.₇₅Ge₀.₂₅(110) under SiO₂", "note": "In HSE06 and r²SCAN the step between the relaxed ends differs from its name, as Si8–O232 is bonded at both ends. In HSE06 and r²SCAN the H that is given off ends bonded to Si19, and not as a free atom. In r²SCAN another route's end, with the products placed otherwise, lies 0.10 eV under this one's, so the barrier from there is that much higher.", "HSE06": 1.3, "HISS": 1.37, "LC-ωPBE": 1.41, "r²SCAN": 1.03, "r²SCAN+rVV10": 0.82, "RPBE": 1.67}, {"member": "a dangling bond on Si, backed by two O and one Si, at H123, 1.4 Å into the amorphous SiO₂ from interface 1, strained Si₀.₇₅Ge₀.₂₅(110) under SiO₂", "note": "In HSE06 and r²SCAN the H that is given off ends bonded to Si113, and not as a free atom. In HSE06 and r²SCAN the program warned that an end may lie above its minimum, which would make the barrier from it too low. In HSE06 the path passes a well of at least 0.40 eV, so it is more than one step, and only one of its tops was climbed. In HSE06 the path dips at least 0.34 eV under its start on that side of the top, so the barrier from that dip is higher. In r²SCAN the path passes a well of at least 0.34 eV, so it is more than one step, and only one of its tops was climbed. In r²SCAN the path dips at least 0.23 eV under its start on that side of the top, so the barrier from that dip is higher.", "HSE06": 0.39, "HISS": 0.43, "LC-ωPBE": 0.52, "r²SCAN": 0.1, "r²SCAN+rVV10": -0.1, "RPBE": 0.81}, {"member": "a dangling bond on Si, backed by two Si and one Ge, at H125, 0.8 Å into the Si₀.₇₅Ge₀.₂₅ from interface 2, strained Si₀.₇₅Ge₀.₂₅(110) under SiO₂", "note": "In HSE06 and r²SCAN the step between the relaxed ends differs from its name, as Si2–O232 is bonded at both ends. In HSE06 and r²SCAN the H that is given off ends bonded to Si7, and not as a free atom. In HSE06 the program warned that an end may lie above its minimum, which would make the barrier from it too low.", "HSE06": 1.17, "HISS": 1.29, "LC-ωPBE": 1.31, "r²SCAN": 0.88, "r²SCAN+rVV10": 0.67, "RPBE": 1.47}], "agreement": {"margin": 0.05, "all methods": {"on_each_member's_sign": {"agree": 3, "disagree": 2}, "on_each_pair's_order": {"agree": 9, "disagree": 0, "too_close_to_tell": 1}}, "HISS against HSE06": {"on_each_member's_sign": {"agree": 5, "disagree": 0}, "on_each_pair's_order": {"agree": 10, "disagree": 0}, "mean_difference": 0.082, "mean_absolute_difference_as_percent_of_the_mean_size": 10.0, "mean_absolute_difference_in_changes_between_members_as_percent_of_their_mean_size": 11.8}, "LC-ωPBE against HSE06": {"on_each_member's_sign": {"agree": 5, "disagree": 0}, "on_each_pair's_order": {"agree": 9, "disagree": 0, "too_close_to_tell": 1}, "mean_difference": 0.152, "mean_absolute_difference_as_percent_of_the_mean_size": 18.5, "mean_absolute_difference_in_changes_between_members_as_percent_of_their_mean_size": 8.5}, "r²SCAN against HSE06": {"on_each_member's_sign": {"agree": 4, "disagree": 0, "too_close_to_tell": 1}, "on_each_pair's_order": {"agree": 10, "disagree": 0}, "mean_difference": -0.288, "mean_absolute_difference_as_percent_of_the_mean_size": 35.1, "mean_absolute_difference_in_changes_between_members_as_percent_of_their_mean_size": 3.3}, "r²SCAN+rVV10 against HSE06": {"on_each_member's_sign": {"agree": 3, "disagree": 2}, "on_each_pair's_order": {"agree": 10, "disagree": 0}, "mean_difference": -0.496, "mean_absolute_difference_as_percent_of_the_mean_size": 60.5, "mean_absolute_difference_in_changes_between_members_as_percent_of_their_mean_size": 4.4}, "RPBE against HSE06": {"on_each_member's_sign": {"agree": 5, "disagree": 0}, "on_each_pair's_order": {"agree": 10, "disagree": 0}, "mean_difference": 0.32, "mean_absolute_difference_as_percent_of_the_mean_size": 39.0, "mean_absolute_difference_in_changes_between_members_as_percent_of_their_mean_size": 17.6}}}]}